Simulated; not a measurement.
{"material": "amorphous SiO₂/largely crystalline HfO₂ with an oxide layer of 75% Eu and 25% La", "family": "dipole layers between amorphous silica and largely crystalline hafnia", "design": {"dopant": "Eu", "codopant": "La", "share": 25}, "added_cations_1e14_per_cm2": {"Eu": 5.44, "La": 1.81}, "method": "Learned potentials made this structure. NEP89 quenched the two films, and PET-MAD relaxed them, and then, with every mass set to 25 u, melted the middle of the stack at 5000 K, held it at 3200 K for 4.5 ps, cooled it to 1400 K in 9 ps and then to 100 K, and relaxed it. r²SCAN in VASP at 420 eV (PAW, Γ point, dipole correction) then relaxed it for up to 12 steps, towards 0.12 eV/Å. Atoms tagged 0 stayed where the potentials put them, and those tagged 2 moved as one body. A threshold shift is the vacuum step of a blank, which is the same stack with a layer of HfO₂, less this stack's. The learned potential is poor for open 4f shells, so it melted Y in place of Eu, and only the DFT relaxation tells the two apart. There Eu is trivalent, with its 4f electrons held in the core, so their levels are left out of the gap. Our DFT code has no PAW file of Eu, Gd or Yb with 4f in the core, so VASP calculated these cells. The undoped ones are our DFT code's.", "check_against_measurements": "This method missed its check: for six elements, differences between mean shifts were 0.32 V off, where 0.25 was allowed and predicting no change gives 0.44. That supports a large change's direction, and not its size. The other quantities are unchecked. No measured shift was compared for Eu.", "limits": "There is no silicon channel, gate metal or fixed charge, and the layer was put at the interface by hand. The potentials have no explicit long-range electrostatics. PET-MAD's energies favour large dipoles more than r²SCAN's do, so it probably exaggerates differences between layers. The slab's free faces can set its gap. The melt's height is fixed by an assumed volume for each oxide, which the added thickness mostly repeats.", "note": "This is one small glass. Its step scatters from glass to glass by 0.6 to 1.2 V, depending on the layer, so only the mean of many is a prediction. A state's shares are of its weight inside VASP's PAW spheres, and another division would give other shares.", "zero_of_the_shifts": "The blank only adds HfO₂ to HfO₂, which should shift nothing, yet its vacuum step lies 0.26 ± 0.05 V from that of the stack with no layer, for an unknown cause. So the zero of these shifts is unsure by about that much, and those from the blank were mostly more negative than the measured ones.", "threshold_shift_of_all_cells_V": {"mean": -0.453, "standard_error": 0.068, "cells": 128, "mean_from_the_stack_with_no_layer": -0.188}, "r2SCAN": {"vacuum_step_hafnia_less_silica_eV": -0.317, "slab_gap_eV": 3.748, "highest_filled_state_shares": {"O": 0.95, "Si": 0.0, "Hf": 0.05, "La": 0.0, "Eu": 0.0}, "lowest_empty_state_shares": {"O": 0.4, "Si": 0.3, "Hf": 0.03, "La": 0.03, "Eu": 0.24}, "threshold_shift_V": -0.738, "largest_force_left_eV_per_angstrom": 0.617, "dopants": {"Eu": {"effective_coordination_number": 5.38, "oxygen_bond_angstrom": 2.287, "share_of_its_oxygens_on_Si": 0.41, "share_of_its_oxygens_on_Hf": 0.67}, "La": {"effective_coordination_number": 5.26, "oxygen_bond_angstrom": 2.446, "share_of_its_oxygens_on_Si": 0.08, "share_of_its_oxygens_on_Hf": 0.92}}, "Si_O_Si_bridges": 42, "oxygens_on_one_Si": 11, "O_O_bonds": 0}, "structure_from_the_learned_potentials": {"cell_angstrom": [10.5, 10.5, 30.0], "elements": "O Si O O O Si Si Si Si O O Si O O Si O O Si O O O Si O O O O O Si Si Si O O O O O Si O Si O Si O O O Si Si O O O Si Si O O Si O Si O O O O O O Si O O Si O O O O O O Si Hf O O Hf O Hf O Hf O O Hf O Hf O O O O O Hf Hf Hf O O Hf O O O Hf O Hf O Hf O O O O Hf Hf Hf Hf O Hf O O O Hf O O O O O Hf O Hf O O O O Hf O O O O Hf O O O O O Hf O O O La O Eu O O O O O Eu Eu Eu Eu O O O O Eu O La", "tags": "00010110100001111010110111100011010001011100000110011110100001100101011122221121112222111111222122112222111122111222211221212211111221112122221111111111111111111111", "positions_angstrom": [[9.705, 2.914, 5.544], [5.353, 4.503, 6.955], [2.316, 9.972, 6.069], [6.21, 3.674, 10.887], [0.91, 6.389, 7.885], [7.631, 8.542, 12.204], [3.003, 0.605, 14.356], [0.956, 6.766, 6.286], [1.459, 6.762, 11.809], [6.154, 0.969, 8.15], [7.594, 1.298, 5.982], [10.492, 2.656, 8.694], [0.578, 3.699, 7.599], [5.879, 9.002, 9.233], [6.194, 2.063, 11.346], [4.604, 7.436, 13.816], [1.758, 10.122, 10.628], [9.18, 1.547, 6.321], [7.462, 1.203, 10.808], [6.654, 5.392, 6.576], [1.75, 7.303, 10.293], [2.022, 9.489, 12.068], [1.204, 1.643, 9.072], [1.933, 0.12, 13.238], [6.14, 9.203, 12.55], [6.086, 2.004, 12.926], [0.179, 5.698, 11.6], [7.882, 5.614, 7.581], [3.874, 9.891, 6.606], [2.011, 6.292, 9.07], [7.742, 7.308, 13.202], [6.207, 6.318, 10.125], [5.508, 2.968, 6.438], [2.652, 5.928, 12.457], [10.183, 0.298, 5.971], [0.75, 9.684, 6.534], [4.953, 0.424, 5.903], [6.874, 7.763, 9.453], [9.308, 1.839, 7.919], [3.652, 6.651, 14.962], [9.792, 0.207, 10.242], [4.4, 5.149, 14.74], [0.666, 5.363, 5.462], [6.073, 1.426, 6.585], [3.725, 6.947, 6.768], [9.153, 5.271, 6.736], [5.13, 4.514, 8.576], [1.919, 4.808, 9.781], [0.758, 4.327, 10.847], [10.303, 4.247, 6.278], [4.221, 5.457, 6.31], [1.201, 3.398, 12.082], [0.738, 0.123, 9.502], [8.583, 9.818, 12.482], [6.31, 4.757, 9.662], [3.804, 10.355, 8.17], [9.367, 1.654, 12.554], [2.442, 7.147, 5.832], [4.506, 8.368, 6.531], [0.769, 9.697, 8.168], [0.193, 8.203, 6.068], [4.681, 8.908, 13.099], [4.308, 10.021, 14.263], [7.91, 7.113, 8.232], [4.909, 0.551, 9.119], [1.13, 8.205, 12.53], [7.689, 4.542, 8.802], [4.878, 1.338, 10.496], [3.37, 6.848, 8.364], [3.581, 9.022, 11.96], [7.891, 8.155, 10.671], [8.836, 0.613, 11.492], [0.971, 6.57, 24.099], [0.962, 2.568, 22.531], [0.97, 5.093, 22.715], [4.468, 1.316, 24.112], [2.884, 9.322, 20.936], [9.336, 1.746, 17.619], [2.72, 5.419, 24.531], [9.571, 5.01, 19.129], [1.069, 8.572, 19.046], [7.98, 6.202, 18.906], [6.218, 3.979, 23.005], [6.22, 0.167, 24.538], [0.967, 1.312, 24.111], [7.966, 10.346, 22.717], [1.795, 1.083, 19.663], [3.203, 3.692, 20.721], [4.086, 7.427, 16.319], [6.253, 1.316, 19.854], [6.377, 10.357, 18.484], [4.597, 5.008, 20.275], [7.969, 6.568, 24.102], [4.465, 7.816, 22.524], [0.968, 10.348, 22.71], [4.818, 4.205, 16.549], [2.717, 2.609, 24.486], [7.964, 2.569, 22.526], [4.798, 8.65, 18.514], [8.026, 4.21, 16.266], [6.221, 7.859, 24.479], [7.968, 1.317, 24.11], [4.47, 10.344, 22.722], [2.718, 3.977, 23.01], [9.392, 3.832, 20.766], [0.358, 3.095, 17.808], [7.586, 0.782, 17.258], [6.538, 5.652, 16.084], [6.218, 9.231, 23.007], [9.718, 9.233, 22.996], [7.806, 2.586, 20.362], [4.048, 9.479, 16.761], [8.153, 3.419, 18.38], [4.469, 6.564, 24.106], [2.712, 7.862, 24.476], [9.711, 2.613, 24.488], [7.964, 7.819, 22.517], [1.179, 7.133, 20.305], [3.027, 3.576, 16.935], [9.72, 5.424, 24.529], [4.468, 5.092, 22.716], [3.19, 6.554, 20.381], [9.719, 7.864, 24.466], [4.472, 8.19, 20.464], [4.465, 2.565, 22.526], [2.717, 9.23, 23.002], [0.976, 3.703, 14.903], [7.546, 8.74, 18.69], [9.749, 6.534, 20.586], [9.566, 9.145, 20.86], [0.274, 10.316, 19.628], [9.72, 0.169, 24.527], [6.219, 5.417, 24.53], [2.554, 0.169, 15.875], [6.188, 9.212, 20.904], [8.034, 7.715, 20.388], [2.714, 0.167, 24.53], [2.134, 6.235, 15.102], [7.968, 5.096, 22.714], [0.971, 7.818, 22.513], [6.216, 2.61, 24.48], [9.717, 3.981, 23.01], [6.214, 3.886, 20.877], [9.124, 1.164, 19.622], [10.1, 3.522, 10.014], [3.863, 1.352, 20.574], [8.12, 4.497, 14.24], [2.073, 1.671, 17.565], [8.889, 2.419, 15.65], [5.008, 5.085, 18.3], [5.916, 6.706, 20.264], [9.526, 5.278, 16.907], [0.214, 0.321, 17.648], [1.183, 4.939, 16.718], [6.266, 6.997, 17.86], [9.862, 3.327, 13.629], [2.611, 4.04, 13.623], [0.975, 5.689, 18.878], [3.493, 2.097, 14.255], [4.191, 0.578, 18.067], [6.198, 2.935, 16.124], [6.518, 5.758, 13.784], [5.894, 9.725, 16.361], [6.846, 1.04, 14.937]]}, "structure_after_r2SCAN": {"cell_angstrom": [10.5, 10.5, 30.0], "elements": "O Si O O O Si Si Si Si O O Si O O Si O O Si O O O Si O O O O O Si Si Si O O O O O Si O Si O Si O O O Si Si O O O Si Si O O Si O Si O O O O O O Si O O Si O O O O O O Si Hf O O Hf O Hf O Hf O O Hf O Hf O O O O O Hf Hf Hf O O Hf O O O Hf O Hf O Hf O O O O Hf Hf Hf Hf O Hf O O O Hf O O O O O Hf O Hf O O O O Hf O O O O Hf O O O O O Hf O O O La O Eu O O O O O Eu Eu Eu Eu O O O O Eu O La", "tags": "00010110100001111010110111100011010001011100000110011110100001100101011122221121112222111111222122112222111122111222211221212211111221112122221111111111111111111111", "positions_angstrom": [[9.705, 2.914, 5.544], [5.353, 4.503, 6.955], [2.316, 9.972, 6.069], [6.154, 3.815, 10.913], [0.91, 6.389, 7.885], [7.693, 8.7, 12.107], [3.002, 0.258, 14.47], [0.956, 6.766, 6.286], [1.644, 6.562, 11.884], [6.154, 0.969, 8.15], [7.594, 1.298, 5.982], [10.492, 2.656, 8.694], [0.578, 3.699, 7.599], [5.904, 9.074, 9.223], [6.051, 2.209, 11.37], [4.899, 7.449, 13.593], [1.552, 10.013, 10.716], [9.18, 1.547, 6.321], [7.376, 1.399, 10.911], [6.654, 5.392, 6.576], [1.723, 7.19, 10.353], [1.989, 9.313, 12.091], [1.204, 1.643, 9.072], [1.914, -0.134, 13.336], [6.161, 9.309, 12.22], [5.68, 2.251, 12.922], [0.429, 5.402, 11.742], [7.882, 5.614, 7.581], [3.874, 9.891, 6.606], [2.011, 6.292, 9.07], [7.862, 7.543, 13.17], [6.244, 6.396, 10.097], [5.508, 2.968, 6.438], [2.937, 5.773, 12.371], [10.183, 0.298, 5.971], [0.75, 9.684, 6.534], [4.953, 0.424, 5.903], [6.917, 7.832, 9.427], [9.308, 1.839, 7.919], [4.096, 6.779, 14.886], [9.727, 0.431, 10.217], [4.707, 5.221, 14.665], [0.666, 5.363, 5.462], [6.073, 1.426, 6.585], [3.725, 6.947, 6.768], [9.153, 5.271, 6.736], [5.13, 4.514, 8.576], [2.031, 4.76, 9.662], [1.023, 4.155, 10.791], [10.303, 4.247, 6.278], [4.221, 5.457, 6.31], [1.658, 3.12, 11.841], [0.687, 0.135, 9.521], [8.579, 10.012, 12.432], [6.303, 4.829, 9.649], [3.804, 10.355, 8.17], [9.253, 1.865, 12.63], [2.442, 7.147, 5.832], [4.506, 8.368, 6.531], [0.769, 9.697, 8.168], [0.193, 8.203, 6.068], [4.78, 8.914, 12.902], [4.424, 9.954, 14.125], [7.91, 7.113, 8.232], [4.909, 0.551, 9.119], [1.217, 7.973, 12.602], [7.689, 4.542, 8.802], [4.83, 1.428, 10.443], [3.37, 6.848, 8.364], [3.572, 8.982, 11.857], [7.985, 8.248, 10.591], [8.806, 0.841, 11.499], [1.6, 6.749, 23.958], [1.591, 2.747, 22.39], [1.599, 5.272, 22.574], [5.098, 1.495, 23.971], [3.56, 9.575, 20.806], [9.88, 1.925, 17.527], [3.349, 5.599, 24.39], [10.136, 5.21, 19.017], [1.658, 8.719, 18.978], [8.586, 6.421, 18.811], [6.847, 4.158, 22.864], [6.849, 0.347, 24.397], [1.596, 1.492, 23.97], [8.595, 10.526, 22.576], [2.374, 1.231, 19.425], [3.792, 3.912, 20.634], [4.824, 7.453, 16.188], [6.821, 1.511, 19.656], [6.917, 10.561, 18.304], [5.207, 5.209, 20.192], [8.598, 6.748, 23.961], [5.094, 7.996, 22.383], [1.598, 10.527, 22.569], [5.353, 4.39, 16.479], [3.346, 2.789, 24.345], [8.593, 2.748, 22.385], [5.396, 8.825, 18.385], [8.55, 4.386, 16.157], [6.85, 8.038, 24.338], [8.597, 1.497, 23.969], [5.098, 10.523, 22.582], [3.348, 4.157, 22.869], [9.977, 4.001, 20.623], [0.9, 3.218, 17.534], [8.137, 0.954, 17.065], [7.018, 5.737, 15.92], [6.847, 9.41, 22.866], [10.347, 9.413, 22.855], [8.384, 2.77, 20.243], [4.616, 9.491, 16.645], [8.698, 3.603, 18.26], [5.098, 6.743, 23.966], [3.341, 8.041, 24.336], [10.34, 2.793, 24.347], [8.593, 7.998, 22.376], [1.761, 7.262, 20.201], [3.577, 3.768, 16.828], [10.349, 5.603, 24.388], [5.097, 5.272, 22.575], [3.794, 6.757, 20.252], [10.348, 8.044, 24.326], [5.083, 8.372, 20.345], [5.094, 2.744, 22.385], [3.346, 9.409, 22.861], [1.636, 4.096, 14.594], [8.12, 8.974, 18.558], [10.339, 6.72, 20.471], [10.156, 9.342, 20.724], [0.855, 10.472, 19.45], [10.349, 0.349, 24.386], [6.848, 5.597, 24.389], [2.815, -0.321, 15.979], [6.808, 9.376, 20.778], [8.627, 7.941, 20.253], [3.343, 0.346, 24.389], [2.544, 6.836, 15.119], [8.597, 5.276, 22.573], [1.6, 7.998, 22.372], [6.844, 2.789, 24.34], [10.346, 4.16, 22.87], [6.822, 4.065, 20.753], [9.696, 1.36, 19.507], [10.2, 3.507, 10.045], [4.409, 1.554, 20.413], [8.64, 4.691, 14.132], [2.639, 1.766, 17.233], [9.432, 2.624, 15.547], [5.622, 5.199, 18.238], [6.505, 6.89, 20.142], [10.036, 5.445, 16.792], [0.669, 0.441, 17.51], [1.757, 5.204, 16.533], [6.87, 7.175, 17.706], [10.388, 3.49, 13.533], [3.307, 3.717, 13.31], [1.538, 5.837, 18.773], [3.172, 1.821, 14.662], [4.786, 0.708, 17.806], [6.688, 3.098, 15.944], [6.869, 5.751, 13.612], [6.408, 9.915, 16.072], [7.433, 1.197, 14.848]]}, "run_times": ["melt and quench of 2 cells with the learned potential PET-MAD, 64 runs (164 atoms): 1,841 to 7,386 s each on 4 vCPUs (AMD EPYC, Intel Xeon).", "r²SCAN relaxation in VASP, 128 runs (164 atoms): 1,684 to 7,032 s each on 16 vCPUs (AMD EPYC, Intel Xeon).", "HSE06 single point in VASP, 4 runs (164 atoms): 1,469 to 5,395 s each on 16 vCPUs (AMD EPYC, Intel Xeon)."]}